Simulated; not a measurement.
{"property": "core-level binding energies and their shifts (XPS)", "surface": "bare Cu(111)", "species": "ZnEt2 (diethylzinc), after a reaction on the surface. It is split into C2H5Zn (bonded to the surface's Cu) and C2H5 (bonded to the surface's Cu). Within the adsorbate 1 Zn–C bond opened.", "structure_from": "r²SCAN+rVV10 in our DFT code relaxed it, after a search with a learned potential. That search was for the whole adsorbate and met this product on the way, so other products may lie lower, and the barrier to it wasn't calculated. In that functional it lies at -1.57 eV from the clean slab and the free adsorbate.", "series": ["Core levels of the products of the adsorption of compounds of Zn on bare Cu(111), changing the ligands", "Core levels of the products of the adsorption of the compounds MEt2 on bare Cu(111), changing the central atom M", "Core levels of the products of the adsorption of ZnEt2 on the close-packed faces of bare metals, changing the metal", "Core levels of the products of the adsorption of ZnEt2 on bare Cu, changing the face", "Core levels of the products of the adsorption of ZnEt2 on the metals, nitrides and oxides that meet in selective deposition, changing the surface"], "slab": "The slab was cut from the bulk crystal, with 4 atomic layers. The lowest 2 are held at the bulk's places. Its pattern was then repeated in a wider cell. Here its cell has 108 Cu, Zn, 4 C and 10 H in all, on 1.48 nm², which makes 0.67 of the added species per nm².", "definition": "A binding energy is the energy that takes one electron out of that atom's core shell, with the other electrons relaxed and the nuclei held, as in the main line of an X-ray photoelectron spectrum (XPS). It counts from the Fermi level. For a shift from a gas, the clean face's work function is added. A shift is this line less the other, so that a positive one is a higher binding energy. Its initial-state part is the change in the depth of the shell's Kohn–Sham level without a hole, and its final-state part is the rest, which is negative where the hole is better screened. Satellites, multiplets and vibrations are left out.", "method": "Plane-wave PAW DFT in VASP 6.6.1, in r²SCAN, RPBE and PBEsol, all on that one structure, with a cutoff of 450 eV, real-space projectors, Gaussian smearing of 0.15 eV, a shifted 3×3 mesh, and the Coulomb kernel cut off across the vacuum. The PAW files are Cu, Zn, C and H. Each energy is the difference of two self-consistent total energies, with and without the hole (ΔSCF). The hole is spherical and has no spin, and the rest of the core is frozen. The runs have no spin. The electron goes to the Fermi level. Our own classical correction, for a charge and its mirror image with the calculated dipole, takes out the repulsion of the hole's periodic images. Charges are Bader's, from critic2, and count the hole's own. They're only a rough guide to a shift, since a hole makes its atom's basin swell, and the border between two atoms of one element moves easily. So a species' gain of Bader electrons overstates what the hole draws from the slab, most of all where its atom is bonded to the surface. A bond here is a distance within about 0.4 Å of the sum of two covalent radii.", "scale": "The calculation gives only differences, so each functional is made to match one measured line of each element, which no shift depends on: Zn 2p3/2 at 1021.8 eV from the Fermi level in zinc (as given by the X-Ray Data Booklet); C 1s at 290.84 eV in CH4 gas (as given by Wang and Chong, 2025); Cu 2p3/2 at 932.7 eV from the Fermi level in copper (as given by the X-Ray Data Booklet).", "known_errors": "Our lab check was on faces of metals, clean and with atoms or small molecules. r²SCAN missed 19 measured shifts of the substrate's own top atoms by 0.07 eV on average, or 20% of their mean size (RPBE by 0.06 eV and PBEsol by 0.06 eV), and by 0.1 at most, and had the right sign in 15 of the 15 of 0.2 eV or more. It missed 34 binding energies by 0.20 eV on average, or 0.05% (RPBE by 0.26 eV and PBEsol by 0.27 eV), and by 0.7 at most. In a change of those from one species or surface to another it missed by 0.29 eV, or 23% of the changes' mean size. That met our own marks. It had no case like this one, with such a species on this sort of substrate, so these values' errors may be larger. The scale of Zn is set in a metallic crystal, and carries over to other materials less well. On such scales r²SCAN's binding energies of gases were off from measurements by -0.1 to +0.1 eV for Sn, -1.2 to -0.3 eV for Ti, -1.1 to -0.3 eV for Cr, +0.3 to +0.4 eV for Fe and +0.2 to +0.9 eV for Co (at most 0.3%), and no other element was tested. A distance between such a line and another element's has that error too, and shifts between like compounds should be surer. On the molecules by which we chose the PAW files, r²SCAN's shifts differed on average from those of all-electron PySCF, whose whole core relaxes, by 0.14 eV for Zn (6%; 3 molecules; 0.29 eV in the final-state part alone), 0.05 eV for C (1%; 10 molecules; 0.03 eV in the final-state part alone) and 0.09 eV for Cu (16%; 3 molecules; 0.10 eV in the final-state part alone). In tests on Al, Cu or Ru, a line moved by 0.02 eV on average and 0.07 at most with the holes twice as far apart, at the same coverage (6 holes, in PBEsol); by 0.01 eV on average and 0.02 at most with a finer k-mesh (6 holes, in PBEsol); by 0.04 eV on average and 0.14 at most with a cutoff of 600 eV and exact projectors (6 holes, in r²SCAN). At the top of a tall species the holes' distance moved one by 0.11 eV. No thicker slab of a metal was tested. No shift of a surface species from a free molecule was checked against measurements, and such a one also has the error of the face's vacuum level. The lines are for this coverage, and include the field of the species in the other cells. In three PBEsol tests outside metals, a quarter of the coverage moved a line by 0.14 to 0.37 eV, or 14 to 27% of the species' change to the vacuum level. A line also depends on its structure: bonds 0.02 Å shorter moved one molecule's Hf 4f by 0.22 eV.", "substrate": {"about": "Its own lines are of a hole in a supercell of 64 atoms of the bulk crystal, at the slab's calculated lattice. The scales' crystals have lattices of their own, so even a pure metal's line can differ a little from the one that sets its scale.", "binding_energy_eV": {"Cu 2p3/2": {"r²SCAN": 932.8, "RPBE": 932.81, "PBEsol": 932.81}}, "clean_face's_work_function_eV": {"r²SCAN": 4.85, "RPBE": 4.61, "PBEsol": 4.92}, "work_function_with_the_species_in_r²SCAN_eV": 4.51}, "lines": [{"line": "Zn 2p3/2", "atom": "Zn1", "which_is": "Zn in C2H5Zn, bonded to C, and to 3 Cu of the surface", "atoms_like_it_with_itself": 1, "bond_lengths_ang": {"C": [1.96], "surface Cu": [2.46, 2.48, 2.48]}, "height_over_the_clean_face's_outermost_heavy_atom_ang": 2.0, "binding_energy_eV": {"r²SCAN": 1021.26, "RPBE": 1021.29, "PBEsol": 1021.26}, "shifts": [{"from": "free ZnEt2's Zn bonded to 2 C", "eV": {"r²SCAN": -2.31, "RPBE": -2.37, "PBEsol": -2.18}, "initial-state_part_in_r²SCAN_eV": 0.73, "final-state_part_in_r²SCAN_eV": -3.04}], "in_r²SCAN": {"bader_charge_without_and_with_the_hole_e": [0.5, 0.76], "species'_gain_of_bader_electrons_with_the_hole": 0.79, "correction_for_the_hole's_images_already_included_eV": 0.0}}, {"line": "C 1s", "atom": "C2", "which_is": "C in C2H5, bonded to 2 H and C, and to 3 Cu of the surface", "atoms_like_it_with_itself": 1, "bond_lengths_ang": {"H": [1.11, 1.11], "C": [1.54], "surface Cu": [2.21, 2.27, 2.28]}, "height_over_the_clean_face's_outermost_heavy_atom_ang": 1.8, "binding_energy_eV": {"r²SCAN": 283.66, "RPBE": 283.76, "PBEsol": 283.84}, "shifts": [{"from": "free ZnEt2's C bonded to 2 H, C and Zn", "eV": {"r²SCAN": -0.94, "RPBE": -1.06, "PBEsol": -0.85}, "initial-state_part_in_r²SCAN_eV": 2.12, "final-state_part_in_r²SCAN_eV": -3.06}], "in_r²SCAN": {"bader_charge_without_and_with_the_hole_e": [-0.35, -1.12], "species'_gain_of_bader_electrons_with_the_hole": 0.67, "correction_for_the_hole's_images_already_included_eV": -0.01}}, {"line": "C 1s", "atom": "C3", "which_is": "C in C2H5Zn, bonded to 2 H, C and Zn", "atoms_like_it_with_itself": 1, "bond_lengths_ang": {"H": [1.09, 1.09], "C": [1.53], "Zn": [1.96]}, "height_over_the_clean_face's_outermost_heavy_atom_ang": 3.9, "binding_energy_eV": {"r²SCAN": 283.16, "RPBE": 283.3, "PBEsol": 283.32}, "shifts": [{"from": "free ZnEt2's C bonded to 2 H, C and Zn", "eV": {"r²SCAN": -1.44, "RPBE": -1.53, "PBEsol": -1.37}, "initial-state_part_in_r²SCAN_eV": 0.72, "final-state_part_in_r²SCAN_eV": -2.16}], "in_r²SCAN": {"bader_charge_without_and_with_the_hole_e": [-0.29, -1.12], "species'_gain_of_bader_electrons_with_the_hole": 0.65, "correction_for_the_hole's_images_already_included_eV": -0.1}}, {"line": "C 1s", "atom": "C4", "which_is": "C in C2H5, bonded to 3 H and C", "atoms_like_it_with_itself": 1, "bond_lengths_ang": {"H": [1.09, 1.09, 1.1], "C": [1.54]}, "height_over_the_clean_face's_outermost_heavy_atom_ang": 2.8, "binding_energy_eV": {"r²SCAN": 284.34, "RPBE": 284.39, "PBEsol": 284.32}, "shifts": [{"from": "free ZnEt2's C bonded to 3 H and C", "eV": {"r²SCAN": -1.18, "RPBE": -1.33, "PBEsol": -1.17}, "initial-state_part_in_r²SCAN_eV": 1.17, "final-state_part_in_r²SCAN_eV": -2.35}], "in_r²SCAN": {"bader_charge_without_and_with_the_hole_e": [-0.03, -1.11], "species'_gain_of_bader_electrons_with_the_hole": 0.47, "correction_for_the_hole's_images_already_included_eV": -0.03}}, {"line": "C 1s", "atom": "C5", "which_is": "C in C2H5Zn, bonded to 3 H and C", "atoms_like_it_with_itself": 1, "bond_lengths_ang": {"H": [1.09, 1.09, 1.1], "C": [1.53]}, "height_over_the_clean_face's_outermost_heavy_atom_ang": 4.0, "binding_energy_eV": {"r²SCAN": 284.31, "RPBE": 284.42, "PBEsol": 284.31}, "shifts": [{"from": "free ZnEt2's C bonded to 3 H and C", "eV": {"r²SCAN": -1.21, "RPBE": -1.3, "PBEsol": -1.17}, "initial-state_part_in_r²SCAN_eV": 0.57, "final-state_part_in_r²SCAN_eV": -1.78}], "in_r²SCAN": {"bader_charge_without_and_with_the_hole_e": [0.03, -1.1], "species'_gain_of_bader_electrons_with_the_hole": 0.5, "correction_for_the_hole's_images_already_included_eV": -0.14}}, {"line": "Cu 2p3/2", "atom": "Cu6", "which_is": "surface Cu bonded to 9 Cu, and to Zn of the species", "atoms_like_it_with_itself": 3, "bond_lengths_ang": {"Cu": "2.49 to 2.53", "species Zn": [2.48]}, "height_over_the_clean_face's_outermost_heavy_atom_ang": 0.0, "binding_energy_eV": {"r²SCAN": 932.74, "RPBE": 932.76, "PBEsol": 932.75}, "shifts": [{"from": "the substrate's own line", "eV": {"r²SCAN": -0.06, "RPBE": -0.06, "PBEsol": -0.06}, "initial-state_part_in_r²SCAN_eV": -0.06, "final-state_part_in_r²SCAN_eV": 0.0}], "in_r²SCAN": {"bader_charge_without_and_with_the_hole_e": [-0.08, 0.41], "correction_for_the_hole's_images_already_included_eV": 0.0}}, {"line": "Cu 2p3/2", "atom": "Cu7", "which_is": "surface Cu bonded to 9 Cu, and to C of the species", "atoms_like_it_with_itself": 3, "bond_lengths_ang": {"Cu": "2.46 to 2.57", "species C": [2.27]}, "height_over_the_clean_face's_outermost_heavy_atom_ang": 0.1, "binding_energy_eV": {"r²SCAN": 932.63, "RPBE": 932.63, "PBEsol": 932.64}, "shifts": [{"from": "the substrate's own line", "eV": {"r²SCAN": -0.18, "RPBE": -0.18, "PBEsol": -0.17}, "initial-state_part_in_r²SCAN_eV": -0.2, "final-state_part_in_r²SCAN_eV": 0.02}], "in_r²SCAN": {"bader_charge_without_and_with_the_hole_e": [0.12, 0.61], "range_of_the_like_atoms'_initial-state_shifts_from_this_one_eV": [-0.03, 0.03], "correction_for_the_hole's_images_already_included_eV": 0.0}}], "agreement_of_the_functionals": {"shifts_whose_sign_they_agree_on": 6, "shifts_whose_sign_they_disagree_on": 0, "other_shifts_within_0.1_eV_of_zero_in_one_or_more": 1, "their_mean_span": "0.12 eV, or 12% of the shifts' mean size"}, "clean_face's_top_atoms'_binding_energies_in_r²SCAN_eV": ["Cu bonded to 9 Cu, 0.0 Å deep: 932.48", "Cu bonded to 12 Cu, 2.0 Å deep: 932.77"], "structure": {"about": "In Å, with z along the outward normal. The atoms with lines are numbered, and the rest of the species and the slab's nearest atoms follow.", "cell_ang": [[13.081, 0.0, 0.0], [-6.541, 11.329, 0.0], [0.0, 0.0, 22.0]], "atoms": ["Zn1 0.00 0.00 0.00", "C2 -2.19 -3.78 -0.19", "C3 0.11 -0.55 1.87", "C4 -1.60 -4.84 0.76", "C5 0.93 -1.83 2.00", "Cu6 -1.46 0.03 -2.00", "Cu7 -3.64 -3.77 -1.93", "H 0.99 -2.17 3.04", "H 0.51 -2.65 1.41", "H 1.96 -1.69 1.65", "H 0.55 0.27 2.45", "H -0.91 -0.69 2.24", "H -0.52 -4.97 0.61", "H -1.75 -4.54 1.80", "H -2.07 -5.82 0.62", "H -3.26 -3.65 0.07", "H -1.75 -2.80 0.09", "Cu -1.45 -2.51 -1.92", "Cu -1.49 -4.97 -1.91", "Cu 0.71 1.28 -1.98", "Cu 0.73 -1.24 -2.02", "Cu -2.18 -1.25 -4.01", "Cu -2.19 1.29 -4.03", "Cu -1.47 2.53 -1.97", "Cu -3.65 1.29 -1.99", "Cu -3.67 -1.20 -2.02", "Cu -0.01 0.03 -4.06", "Cu -4.36 -5.00 -4.02", "Cu -5.83 -2.50 -2.00", "Cu -5.84 -5.02 -2.00", "Cu -4.36 -2.51 -4.01", "Cu -2.19 -3.75 -4.03", "Cu -3.67 -6.31 -2.02", "Cu 0.76 -3.76 -2.01", "Cu 0.71 -6.27 -2.00", "Cu -1.47 -7.53 -2.01", "Cu 2.89 0.02 -1.98", "Cu -0.02 -2.49 -4.02", "Cu -0.01 2.54 -4.03", "Cu -4.37 0.03 -4.04", "Cu -2.18 -6.25 -4.01"]}, "run_times": ["the ground state of a slab in VASP, in PBEsol and then RPBE and then r²SCAN (123 atoms): 6,017 s on 16 vCPUs (AMD EPYC).", "a core hole of a slab in VASP, in PBEsol and then RPBE and then r²SCAN, 7 runs (123 atoms): 4,317 to 6,161 s each on 16 vCPUs (AMD EPYC, Intel Xeon)."]}